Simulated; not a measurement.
{"formula": "Y3Sc2Al3O12", "space_group": "Ia-3d", "property": "relaxed structure and ground state", "method": {"name": "r²SCAN+rVV10", "program": "dft", "in_general": "The crystal is relaxed with density functional theory in a plane-wave PAW code, using r²SCAN+rVV10, with spin. That is r²SCAN, a meta-GGA functional, with the nonlocal rVV10 term for dispersion forces. DFT starts from a learned potential's guess (PET-MAD or PET-OMat) where that lies near the starting structure, and from the starting structure too where the guess goes far. A few collinear magnetic orders are tried wherever a moment survives, and the relaxation keeps the starting symmetry unless such an order lowers it. All this is at 0 K, for perfectly ordered crystals, without zero-point energy, spin–orbit coupling or a Hubbard U."}, "values": {"volume_Å3_per_atom": 11.64, "density_g_per_cm3": 4.49, "formation_energy_eV_per_atom": -3.763, "cohesive_energy_eV_per_atom": 7.11, "band_gap_eV": 4.95, "least_direct_gap_eV": 4.95, "magnetic_order": "none"}, "structure": {"cell": {"a": 12.303}, "sites": [["Y", "24c", 0.125, 0, 0.25], ["Sc", "16a", 0, 0, 0], ["Al", "24d", 0.375, 0, 0.25], ["O", "96h", 0.0315, 0.0572, 0.6567]], "relaxed_in": "r²SCAN+rVV10", "starting_structure": "a calculated one from the Materials Project", "before_relaxation": {"space_group": "Ia-3d", "cell": {"a": 12.447}, "sites": [["Y", "24c", 0.125, 0, 0.25], ["Sc", "16a", 0, 0, 0], ["Al", "24d", 0.375, 0, 0.25], ["O", "96h", 0.0313, 0.0565, 0.6568]]}}, "notes_on_the_results": {"notes": ["Relaxed Y₃Sc₂Al₃O₁₂: space group Ia-3d, 80 atoms in the primitive cell, 11.64 Å³ per atom, 4.49 g/cm³", "Neighbours: Y has 8 O (4 at 2.35 and 4 at 2.44 Å). Sc has 6 O at 2.09 Å [ScO₆ octahedron, angles 86 to 94°]. Al has 4 O at 1.77 Å [AlO₄ tetrahedron, angles 99 to 115°]. O has 1 Al at 1.77 Å, 1 Sc at 2.09 Å (Al–O–Sc 126°) and 2 Y at 2.35 and 2.44 Å. The shortest Y–Al distance is 3.08 Å, Y–Sc 3.44 Å, Sc–Al 3.44 Å, Y–Y 3.77 Å and Al–Al 3.77 Å.", "Formation energy: −3.763 eV per atom, from hcp Y (space group P6_3/mmc, ferromagnetic in r²SCAN+rVV10, unlike the real metal; the moments lower it by about 40 meV per atom), hcp Sc (space group P6_3/mmc, ferromagnetic in r²SCAN+rVV10, unlike the real metal; the moments lower it by about 40 meV per atom), fcc Al (space group Fm-3m) and O₂ molecules.", "Magnetism: no moments survive from a start with parallel spins.", "Band gap (r²SCAN+rVV10): 4.95 eV, direct, at Γ."]}, "run_times": {"this_calculation": ["The learned potential PET-MAD, first guess at the structure, which DFT may not use (80 atoms): 20 s on 4 vCPUs (AMD EPYC).", "r²SCAN+rVV10 single point (80 atoms, 3×3×3 k-mesh, spin-polarised): 37 s on 4 vCPUs (Intel Xeon 6975P-C).", "r²SCAN+rVV10 single point (80 atoms, 4×4×4 k-mesh): 17 s on 16 vCPUs (AMD EPYC).", "r²SCAN+rVV10 relaxation (80 atoms, 3×3×3 k-mesh, 5 steps): 59 s on 4 vCPUs (Intel Xeon 6975P-C).", "r²SCAN+rVV10 single point with band energies (80 atoms, 3×3×3 k-mesh, bands at 8 k-points): 3 s on one H100 GPU.", "r²SCAN+rVV10 single point with band energies (80 atoms, 3×3×3 k-mesh, bands at 2 k-points): 30 s on 4 vCPUs (AMD EPYC 9R45).", "Together these used 14 vCPU-minutes and 3 s of an H100."]}}